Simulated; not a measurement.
{"formula": "Cs4(O2)6Br", "space_group": "Im-3", "property": "magnetic ground state among collinear orders", "method": {"name": "r²SCAN", "program": "dft", "known_error": "On insulators without a U in our tests, it told rightly whether a magnet has a net moment or is an antiferromagnet in 124 of 135, missed measured ordered moments by 0.4 μB on average, and gave an order to 9 of 22 that really have none. Its competing phases and elements may have used any of our builds. Put on one zero, their energies agreed within 0.13 meV per atom in nine of ten, but about one magnetic run in fifty ended in another state."}, "notes": ["The moments are spins alone, and a site's is that within a sphere whose radius is about 0.4 of its atom's shortest bond."], "caution": "Some of these results are doubtful; see the notes after them.", "structure": {"cell": {"a": 9.184}, "sites": [["Cs", "8c", 0.25, 0.25, 0.25], ["Br", "2a", 0, 0, 0], ["O", "24g", 0, 0.1111, 0.4313]], "relaxed_in": "r²SCAN", "starting_structure": "a calculated one from the Alexandria database"}, "values": {"magnetic_order": "ferromagnetic", "kind_of_order_is_decided_in_this_method": false, "net_moment_μB_per_formula_unit": 3.0, "magnetisation_T": 0.09, "site_moments_μB": {"O": 0.16}, "list_of_orders": [{"order": "spins opposed in none of the O–O pairs at 2.04 Å and 2/3 at 3.65 Å", "energy_meV_per_magnetic_atom": 0.0}, {"order": "parallel spins", "energy_meV_per_magnetic_atom": 0}, {"order": "spins opposed in none of the O–O pairs at 2.04 Å and all at 3.65 Å", "energy_meV_per_magnetic_atom": 0.1}, {"order": "spins opposed in none of the O–O pairs at 2.04 Å and 1/3 at 3.65 Å", "energy_meV_per_magnetic_atom": 0.1}]}, "ground_state": {"method": "r²SCAN", "program": "dft", "energy_above_hull_meV_per_atom": 45}, "notes_on_the_results": {"notes": ["By their coarse meshes of k-points, the list's energies can be several meV off.", "The magnetic order is undecided, since the lowest states are too close to rank with confidence. One of them has a net moment of 1.0 μB per formula unit, and the values are for another.", "This is the lowest state found from 11 collinear starts. The list's distances and energies, per O, are from rougher runs with fewer k-points, on the structure relaxed from parallel spins. With the full k-points, and relaxed only where that promised a gain, the best other state lies within 0.1 meV per O of it. In the rougher runs, an opposed order at +0.1 meV per O has a gap in r²SCAN that is 0.26 eV wider than parallel spins'. The list leaves out further states, from +20 up.", "Where a spin is spread over several atoms, as here, the gap in r²SCAN was typically about half of HSE06's in our tests."]}}